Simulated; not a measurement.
{"formula": "C14H10N4O3", "space_group": "P-1", "property": "band gap", "method": {"name": "HSE06, without phonons or spin–orbit coupling, but for the values that name the coupling", "program": "dft", "known_error": ""}, "notes": ["HSE06's band edges were sought on its k-mesh, at points where the ground state's bands lie at or near their edges, and where its own levels pointed to a narrower gap. So a place that symmetry doesn't fix is usually taken from those bands, and is only rough.", "Coordinates of k are in the reciprocal axes of the conventional cell."], "values": {"band_gap_eV": 2.24, "gap_type": "indirect", "valence_top_at": "zone-boundary point k = (0, 0, 0.5)", "conduction_bottom_at": "zone-boundary point k = (0.5, −0.5, 0.5)", "least_direct_gap_eV": 2.36, "least_direct_gap_at": "near k = (0.13, −0.13, 0.39)", "band_gap_with_spin_orbit_eV": 2.24}, "structure": {"cell": {"a": 5.696, "b": 9.453, "c": 12.039, "alpha": 111.35, "beta": 96.89, "gamma": 99.52}, "sites": [["C", "2i", 0.0385, 0.2196, 0.2158], ["C", "2i", 0.0819, 0.1908, 0.4238], ["C", "2i", 0.1318, 0.1738, 0.3053], ["C", "2i", 0.1425, 0.1854, 0.1127], ["C", "2i", 0.2419, 0.6508, 0.3447], ["C", "2i", 0.2419, 0.1104, 0.4719], ["C", "2i", 0.2464, 0.657, 0.2308], ["C", "2i", 0.3201, 0.0917, 0.2879], ["C", "2i", 0.3356, 0.1111, 0.0982], ["C", "2i", 0.3947, 0.5747, 0.3896], ["C", "2i", 0.4103, 0.5907, 0.1636], ["C", "2i", 0.4254, 0.061, 0.186], ["C", "2i", 0.433, 0.4831, 0.7916], ["C", "2i", 0.4434, 0.4916, 0.6791], ["H", "2i", 0.0275, 0.2212, 0.6258], ["H", "2i", 0.1077, 0.7197, 0.7759], ["H", "2i", 0.1241, 0.714, 0.1953], ["H", "2i", 0.3046, 0.5343, 0.8441], ["H", "2i", 0.3232, 0.5504, 0.6443], ["H", "2i", 0.3856, 0.5701, 0.4775], ["H", "2i", 0.4126, 0.0952, 0.0181], ["H", "2i", 0.4153, 0.5984, 0.0763], ["H", "2i", 0.4281, 1.0001, 0.8239], ["H", "2i", 0.5128, -0.0039, 0.3969], ["O", "2i", 0.1309, 0.7134, 0.975], ["O", "2i", 0.1451, 0.2021, 0.9264], ["O", "2i", 0.2544, 0.0946, 0.5703], ["N", "2i", 0.0471, 0.2281, 0.0155], ["N", "2i", 0.0718, 0.7334, 0.5213], ["N", "2i", 0.0845, 0.7269, 0.4119], ["N", "2i", 0.378, 0.0535, 0.3862]], "relaxed_in": "r²SCAN+rVV10", "starting_structure": "a measured one from the Crystallography Open Database"}, "ground_state": {"method": "r²SCAN+rVV10", "program": "dft", "energy_above_hull_meV_per_atom": 334, "band_gap_eV": 1.63, "magnetic_order": "none"}, "notes_on_the_results": {"notes": ["Spin–orbit coupling doesn't change the gap in r²SCAN on this structure, and so is taken not to change HSE06's.", "The remaining notes are on the crystal's structure and ground state.", "Its volume ends 5% smaller than in the measured structure from which it began. The calculation leaves out thermal and zero-point expansion."]}, "run_times": {"this_property": ["HSE06 single point with band energies (62 atoms, 24 k-points, bands at 5 k-points): 66 s on 32 vCPUs (Intel Xeon).", "r²SCAN single point, 2 runs (62 atoms): 14 s (24 k-points) and 29 s (72 k-points) on 16 vCPUs (Intel Xeon).", "r²SCAN single point with band energies, 2 runs (62 atoms, 24 k-points): 30 s (bands at 67 k-points) and 35 s (bands at 82 k-points) on 16 vCPUs.", "r²SCAN+SOC single point with band energies (62 atoms, 24 k-points, with a search for the band edges over many further k-points): 54 s on 16 vCPUs (Intel Xeon).", "Together these used 78 vCPU-minutes.", "Of these, the runs added for a study of the band edges with spin–orbit coupling (methods run: r²SCAN, r²SCAN+SOC) used 43 vCPU-minutes.", "A calculation may also rest on runs that weren't added for it."]}}